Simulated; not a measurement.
{"formula": "Y3Mn3S8", "space_group": "R-3m", "property": "band gap", "method": {"name": "HSE06, without phonons or spin–orbit coupling", "program": "dft", "known_error": "In our tests HSE06 and r²SCAN disagreed on which magnets are half-metals, as on Co₂MnSi and Co₂FeSi, and we have no test of one spin's gap against measurement."}, "notes": ["HSE06 exaggerates a metal's splitting of the spins, and can make a half-metal of one that really has no such gap, or no moments.", "The calculation keeps the crystal's symmetry, so it could miss a gap that needs orbitals or charges to order, or atoms to pair.", "The remaining notes are on the crystal's structure and ground state.", "Without a U, r²SCAN can turn an insulating sulfide or selenide with moments into a metal, as r²SCAN did GaV₄S₈ in our tests, though most such metals had no gap in HSE06 either.", "r²SCAN can give a metal moments that are too large, or that the real one lacks, and can choose the wrong order."], "caution": "The crystal's structure or ground state is in some doubt; see the notes after the results.", "values": {"band_gap_eV": 0.0, "gap_of_one_spin_eV": 3.2}, "structure": {"cell": {"a": 7.751, "c": 18.609}, "sites": [["Y", "9d", 0.5, 0, 0.5], ["Mn", "3a", 0, 0, 0], ["Mn", "6c", 0, 0, 0.3764], ["S", "6c", 0, 0, 0.2473], ["S", "18h", 0.1574, 0.8426, 0.0783]], "relaxed_in": "r²SCAN", "starting_structure": "a calculated one from the Alexandria database"}, "ground_state": {"method": "r²SCAN", "program": "dft", "energy_above_hull_meV_per_atom": 67, "band_gap_eV": 0.0, "magnetic_order": "ferromagnetic", "kind_of_order_is_decided_in_this_method": false}, "notes_on_the_results": {"notes": ["The valence and conduction bands overlap, by at least 0.46 eV.", "It is a half-metal in HSE06: the minority spin has a gap of 3.20 eV, with the Fermi level about 1.1 eV above the gap's lower edge.", "In r²SCAN it is a half-metal too.", "The remaining notes are on the crystal's structure and ground state.", "The magnetic order is undecided, since the lowest states are too close to rank with confidence."]}, "run_times": {"this_property": ["HSE06 single point with band energies (14 atoms, 4×4×4 k-mesh, bands at 3 k-points, spin-polarised): 80 s on 16 vCPUs (AMD EPYC).", "HSE06 single point with band energies (14 atoms, 4×4×4 k-mesh, bands at 3 k-points, spin-polarised): 48 s on 32 vCPUs (AMD EPYC).", "PBEsol+U single point, 2 runs (14 atoms, 2×2×2 k-mesh, spin-polarised): 7 to 8 s each on 4 vCPUs (Intel Xeon).", "PBEsol+U search for the lowest filling of the orbitals (14 atoms, 2×2×2 k-mesh, spin-polarised, light settings): 8 s on 4 vCPUs (AMD EPYC).", "Together these used 48 vCPU-minutes."]}}